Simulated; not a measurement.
{"formula": "K17Fe5O16", "space_group": "Cm", "property": "surface energy and band edges", "of": {"face": "(0 1 0)", "termination": "K, with K at 0.28 Å and O at 0.73 Å beneath it as cut"}, "method": {"name": "r²SCAN+U (U = 2.5 eV on Fe) on a slab, with HSE06 for the band edges that are marked so", "program": "dft", "known_error": "Magnets with a gap are untested, and on ten faces of other crystals ionisation energies were on average 0.8 eV too low in r²SCAN and 0.4 eV off in HSE06, and up to 1.7 and 1.1 too low. No slab in those tests had a U."}, "notes": ["The slab was started in the crystal's magnetic order, and no other was tried at the face.", "The moments are sizes, for each element's outermost atoms, however deep those lie. Each is within a sphere whose radius is about 0.4 of its atom's shortest bond, so a change in that bond at the face changes the value by that alone.", "The cut breaks 20.5 K–O (2.55 to 3.52 Å) bonds per nm², for the two new faces together.", "With a U, the d or f electrons at a face may have several states, and no other was sought.", "The slab is bare and stoichiometric. A learned potential (PET-OMat) chose its cut and starting positions, from which r²SCAN+U relaxed it, with its middle held. A reconstruction may have been missed.", "The remaining notes are on the crystal's structure and ground state.", "In our tests on oxides, the gap in r²SCAN with a U missed measured ones by 0.5 eV on average, and was about as often too wide as too narrow.", "r²SCAN+U can choose the wrong magnetic order, or give one to a crystal that really has none."], "caution": "The crystal's structure or ground state is in some doubt; see the notes after the results.", "values": {"surface_energy_J_per_m2": 0.4, "ionisation_energy_eV": 1.88, "electron_affinity_eV": -0.59, "ionisation_energy_hse06_eV": 2.5, "electron_affinity_hse06_eV": -0.88, "tensile_surface_stress_averaged_over_directions_N_per_m": 0.5, "outer_atoms_move_out_from_slab_middle_A": {"K": -0.22}, "moment_within_spheres_of_topmost_atoms_μB": {"Fe": 3.69}, "their_moment_within_spheres_in_the_crystal_μB": {"Fe": 3.69}}, "structure": {"cell": {"a": 6.699, "b": 35.842, "c": 6.687, "beta": 119.23}, "sites": [["K", "2a", 0, 0, 0], ["K", "4b", -0.0013, 0.1683, 0.0214], ["K", "4b", 0.0394, 0.4533, 0.4156], ["K", "4b", 0.041, 0.3607, 0.4316], ["K", "4b", 0.0556, 0.2666, 0.4256], ["K", "4b", 0.4405, 0.2256, 0.873], ["K", "4b", 0.4521, 0.1376, 0.8875], ["K", "4b", 0.4548, 0.0459, 0.8734], ["K", "4b", 0.4949, 0.4158, 0.2922], ["Fe", "2a", 0.9972, 0, 0.4901], ["Fe", "4b", 0.4966, 0.4107, 0.8029], ["Fe", "4b", 0.4959, 0.3212, 0.4993], ["O", "2a", 0.2669, 0, 0.4728], ["O", "2a", 0.73, 0, 0.206], ["O", "4b", -0.0008, 0.1286, 0.6126], ["O", "4b", 0.2262, 0.3151, 0.2172], ["O", "4b", 0.2282, 0.4074, 0.8219], ["O", "4b", 0.2629, 0.0926, 0.0876], ["O", "4b", 0.2644, 0.1866, 0.4796], ["O", "4b", 0.497, 0.457, 0.6585], ["O", "4b", 0.4959, 0.2869, 0.7132]], "relaxed_in": "r²SCAN+U (U = 2.5 eV on Fe)", "starting_structure": "a calculated one from the Materials Project", "slab": {"atoms": 76, "thickness_A": 35.8, "surface_cell": {"a": 6.69, "b": 6.7, "gamma": 119.2}}}, "ground_state": {"method": "r²SCAN+U", "program": "dft", "energy_above_hull_meV_per_atom": 0, "magnetic_order": "ferrimagnetic", "kind_of_order_is_decided_in_this_method": false}, "notes_on_the_results": {"notes": ["The slab's lowest empty level lies 1.1 eV below the crystal's conduction band. It isn't counted as a state of the face, since it is bound by under 0.7 eV, if at all, and so probably spreads into the vacuum.", "The remaining notes are on the crystal's structure and ground state.", "The magnetic order is undecided, since the lowest states are too close to rank with confidence."]}, "run_times": {"this_property": ["The learned potential PET-OMat, first guess at the structure, which DFT may not use (38 atoms): 17 s on 4 vCPUs (Intel Xeon).", "The learned potential PET-OMat, screening and relaxations of candidate slabs, 4 runs: from 1.8 min (at most 96 atoms, 1 face) to 9.8 min (at most 200 atoms, 10 faces) on 16 vCPUs (AMD EPYC), summing to 22 min.", "r²SCAN+U relaxation in a fixed cell, 9 runs (spin-polarised, cell with vacuum): from 52 s (38 atoms, 9 k-points, 5 steps) to 19 min (76 atoms, 12 k-points, 5 steps) on 16 vCPUs, summing to 75 min.", "r²SCAN+U relaxation in a fixed cell (114 atoms, 12 k-points, spin-polarised, cell with vacuum, 10 steps): 22 min on 32 vCPUs (Intel Xeon).", "r²SCAN+U single point, 19 runs (spin-polarised): from 33 s (38 atoms, 45 k-points) to 24 min (76 atoms, 27 k-points, cell with vacuum) on 16 vCPUs, summing to 2.4 h.", "r²SCAN+U single point (38 atoms, 4 k-points, spin-polarised, cell with vacuum): 70 s on 4 vCPUs (Intel Xeon).", "r²SCAN+U single point, 5 runs (114 atoms, 27 k-points, spin-polarised, cell with vacuum): 13 to 36 min each on 32 vCPUs (Intel Xeon), summing to 2.1 h.", "r²SCAN+U single point with band energies, 3 runs (spin-polarised): from 12 s (38 atoms, 9 k-points, bands at 1 k-point) to 14 min (114 atoms, 10 k-points, bands at 11 k-points, cell with vacuum) on 16 vCPUs, summing to 20 min.", "r²SCAN+U single point with band energies, 2 runs (114 atoms, 27 k-points, bands at 11 k-points, spin-polarised, cell with vacuum): 14 to 34 min each on 32 vCPUs (Intel Xeon).", "HSE06 single point with band energies (38 atoms, 9 k-points, bands at 4 k-points, spin-polarised): 93 s on 32 vCPUs (Intel Xeon).", "HSE06 single point (38 atoms, 4 k-points, spin-polarised, cell with vacuum): 43 s on 16 vCPUs (AMD EPYC).", "HSE06 single point, 2 runs (76 atoms, 6 k-points, spin-polarised, cell with vacuum): 11 to 19 min each on 32 vCPUs (Intel Xeon).", "Together these used 190 vCPU-hours.", "These runs were for 5 cuts of its faces together."]}}